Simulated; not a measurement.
{"formula": "KYF4", "space_group": "P3_1", "property": "electric field gradients and quadrupole couplings", "method": {"name": "r²SCAN", "program": "dft", "known_error": "In our tests on 74 crystals, 83 quadrupole couplings of various elements lay typically 10% from the measured ones, and within 25% four times in five, though small ones can be far off."}, "notes": ["The gradients are for atoms at rest. Vzz is the tensor's principal value of largest size. A coupling is the size of eQVzz/h, for the isotope's tabulated quadrupole moment Q (Stone, IAEA, INDC(NDS)-0833, 2021). A site's number counts its element's sites in the structure's order.", "The remaining notes are on the crystal's structure and ground state.", "The gap of a halide in r²SCAN is typically 25 to 35% too narrow, by our tests."], "caution": "Some of these results are doubtful; see the notes after them.", "values": {"sites": {"K1": {"Vzz_1e21_V_per_m2": 2.66, "asymmetry": 0.36, "Vzz_axis": "at 84° to its shortest bond (to F)", "isotope": "39K", "quadrupole_coupling_size_MHz": 3.89, "highest_NQR_line_MHz": 1.99}, "K2": {"Vzz_1e21_V_per_m2": 2.63, "asymmetry": 0.61, "Vzz_axis": "at right angles to c", "isotope": "39K", "quadrupole_coupling_size_MHz": 3.84, "highest_NQR_line_MHz": 2.04}, "Y1": {"Vzz_1e21_V_per_m2": 4.89, "asymmetry": 0.44}, "Y2": {"Vzz_1e21_V_per_m2": 6.02, "asymmetry": 0.9}, "F1": {"Vzz_1e21_V_per_m2": 3.17, "asymmetry": 0.66}, "F2": {"Vzz_1e21_V_per_m2": -1.04, "asymmetry": 0.95}, "F3": {"Vzz_1e21_V_per_m2": 3.1, "asymmetry": 0.39}, "F4": {"Vzz_1e21_V_per_m2": 3.89, "asymmetry": 0.17}, "F5": {"Vzz_1e21_V_per_m2": 4.02, "asymmetry": 0.7}, "F6": {"Vzz_1e21_V_per_m2": 2.19, "asymmetry": 0.54}, "F7": {"Vzz_1e21_V_per_m2": 2.3, "asymmetry": 0.77}, "F8": {"Vzz_1e21_V_per_m2": -1.63, "asymmetry": 0.63}}}, "structure": {"cell": {"a": 8.137, "c": 10.139}, "sites": [["K", "3a", -0.0011, 0.1665, 0], ["K", "3a", 0.5002, 0.1535, 0.9708], ["Y", "3a", 0.1534, 0.4966, 0.6439], ["Y", "3a", 0.3404, 0.3083, 0.3141], ["F", "3a", 0.0086, 0.6164, 0.7617], ["F", "3a", 0.0465, 0.1849, 0.2573], ["F", "3a", 0.0824, 0.7341, 0.1896], ["F", "3a", 0.136, 0.6428, 0.4587], ["F", "3a", 0.2165, 0.6179, 0.9741], ["F", "3a", 0.2279, 0.0172, 0.4113], ["F", "3a", 0.4595, 0.1396, 0.2243], ["F", "3a", 0.5301, 0.1594, 0.7165]], "relaxed_in": "r²SCAN", "starting_structure": "a calculated one from the Materials Cloud three-dimensional crystals database, as copied in the data set Massive Atomic Diversity"}, "ground_state": {"method": "r²SCAN", "program": "dft", "energy_above_hull_meV_per_atom": 14, "magnetic_order": "none"}, "notes_on_the_results": {"notes": ["Where the asymmetry is near 1, Vzz's sign and axis say little.", "The remaining notes are on the crystal's structure and ground state.", "The crystal lies 14 meV per atom above another structure of this formula, one built by analogy with a form of KGdF₄, in space group Pnma."]}, "run_times": {"this_property": ["r²SCAN single point with electric field gradients (36 atoms, 81 k-points): 18 s on 16 vCPUs (AMD EPYC)."]}}